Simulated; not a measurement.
{"formula": "Ti2Rh", "space_group": "I4/mmm", "property": "plasma frequency and Fermi velocity", "method": {"name": "r²SCAN", "program": "The DFT code and BoltzTraP2 26.3.1", "known_error": "In our tests on 28 metals, its plasma frequencies missed the measured ones by 13% in the median and were mostly too high, most of all in the magnets Fe and FeSn, at 1.7 and 2.6 times the measured."}, "notes": ["BoltzTraP2 interpolated the bands from 387 irreducible k-points. The sums over the Fermi surface are at 300 K, without spin–orbit coupling. The plasma frequency is Drude's, unscreened. All electrons are taken to have one mean free path λ, which isn't calculated. Correlations that make electrons heavier are left out."], "values": {"plasma_frequency_eV": 3.98, "rms_fermi_velocity_1e5_m_per_s": 4.79, "resistivity_times_mean_free_path_1e-16_ohm_m2": 15.0, "lowest_plasma_frequency_eV": 3.25, "highest_plasma_frequency_eV": 4.29, "resistivity_times_mean_free_path_along_best_axis_1e-16_ohm_m2": 13.0, "resistivity_times_mean_free_path_along_worst_axis_1e-16_ohm_m2": 21.9}, "structure": {"cell": {"a": 3.049, "c": 9.808}, "sites": [["Ti", "4e", 0, 0, 0.3384], ["Rh", "2a", 0, 0, 0]], "relaxed_in": "r²SCAN", "starting_structure": "a calculated one from the Materials Project"}, "ground_state": {"method": "r²SCAN", "program": "dft", "energy_above_hull_meV_per_atom": 0, "magnetic_order": "none"}, "notes_on_the_results": {"notes": ["The plasma frequency is 4.29 eV in the ab plane and 3.25 along c, with a root mean square of 3.98.", "The resistivity times λ is 13.0 × 10⁻¹⁶ Ω m² in the ab plane and 21.9 along c, with a harmonic mean of 15.0."]}, "run_times": {"this_property": ["r²SCAN single point with band energies, 3 runs (3 atoms, 972 k-points): from 4 s (bands at 387 k-points) to 6 s (bands at 320 k-points) on 4 vCPUs (AMD EPYC), summing to 15 s.", "BoltzTraP2, band interpolation and Boltzmann transport, 2 runs (3 atoms): 4 s (3 bands, 161 irreducible k-points) and 5 s (4 bands, 387 irreducible k-points) on 4 vCPUs (AMD EPYC).", "Together these used 96 vCPU-seconds."]}}